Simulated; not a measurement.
{"formula": "La3Zn2Si4", "space_group": "C2/m", "property": "electric field gradients and quadrupole couplings", "method": {"name": "r²SCAN", "program": "dft", "known_error": "In our tests on 74 crystals, 83 quadrupole couplings of various elements lay typically 10% from the measured ones, and within 25% four times in five, though small ones can be far off."}, "notes": ["The gradients are for atoms at rest. Vzz is the tensor's principal value of largest size. A coupling is the size of eQVzz/h, for the isotope's tabulated quadrupole moment Q (Stone, IAEA, INDC(NDS)-0833, 2021). A site's number counts its element's sites in the structure's order."], "caution": "Some of these results are doubtful; see the notes after them.", "structure": {"cell": {"a": 11.417, "b": 4.159, "c": 8.411, "beta": 96.94}, "sites": [["La", "2a", 0, 0, 0], ["La", "4i", 0.3347, 0, 0.3297], ["Zn", "4i", 0.3899, 0, 0.7209], ["Si", "4i", 0.0583, 0, 0.3917], ["Si", "4i", 0.2805, 0, 0.9461]], "relaxed_in": "r²SCAN", "starting_structure": "a calculated one from the Alexandria database"}, "values": {"sites": {"La1": {"Vzz_1e21_V_per_m2": 2.66, "asymmetry": 0.44, "Vzz_axis": "at 41° to its shortest bond (to Si)", "isotope": "139La", "quadrupole_coupling_size_MHz": 13.2, "highest_NQR_line_MHz": 2.78}, "La2": {"Vzz_1e21_V_per_m2": 2.99, "asymmetry": 0.86, "Vzz_axis": "at 49° to its shortest bond (to Si)", "isotope": "139La", "quadrupole_coupling_size_MHz": 14.9, "highest_NQR_line_MHz": 2.94}, "Zn": {"Vzz_1e21_V_per_m2": 2.41, "asymmetry": 0.43, "isotope": "67Zn", "quadrupole_coupling_size_MHz": 7.1, "highest_NQR_line_MHz": 2.06}, "Si1": {"Vzz_1e21_V_per_m2": 1.88, "asymmetry": 0.39}, "Si2": {"Vzz_1e21_V_per_m2": 2.95, "asymmetry": 0.72}}}, "ground_state": {"method": "r²SCAN", "program": "dft", "energy_above_hull_meV_per_atom": 0, "magnetic_order": "none"}, "notes_on_the_results": {"notes": ["At Zn, Si1 and Si2, a coarser mesh of k-points may change the gradient by up to a quarter, or by 0.04 × 10²¹ V/m² where it is small.", "Where the asymmetry is near 1, Vzz's sign and axis say little."]}, "run_times": {"this_property": ["r²SCAN single point with electric field gradients, 2 runs (9 atoms): 19 s (1,024 k-points) and 20 s (1,920 k-points) on 16 vCPUs (AMD EPYC)."]}}